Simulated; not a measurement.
{"property": "XPS core-level shifts at a defect", "host": "α-quartz SiO₂", "formula": "SiO2", "space_group": "P3_221", "defect": "B on a site of Si next to C on a site of O", "symbol": "B_Si–C_O(+1)", "charge": 1, "series": ["Core-level shifts of B in α-quartz SiO₂", "Core-level shifts of the host's atoms around a guest on a site of Si next to C on a site of O in α-quartz SiO₂"], "method": "Every value is calculated by DFT, and not measured, in the plane-wave PAW program VASP 6.6.1. The cell has 144 sites, on a lattice from r²SCAN in our DFT code, with one mean-value k-point, a cutoff of 410 eV and the PAW files B_GW, C, O and Si_GW. The start is the lowest state of this charge in an earlier search of many sites, shapes and spins, in r²SCAN and HSE06. Its relaxation is in the meta-GGA r²SCAN, as a closed shell. That state's bonds, charges and core levels are used to choose at most three atoms, within 5.5 Å of the defect. On that structure, r²SCAN, the screened hybrid HSE06 and the GGA PBEsol give each one's binding energy as the difference of two total energies (ΔSCF), without and with a whole core hole. Its electron leaves the cell, the valence electrons relax, and the atoms and the other core electrons are held. The hole has no spin, and there is no spin–orbit coupling. Such an energy holds a constant of the PAW file, so only its shift is given, from a reference in the same supercell. Our own code aligns each cell with the perfect one by its far atoms' core levels, and takes out the potential of a charged defect's images, as Kumagai and Oba's point charges (Phys. Rev. B 89, 195205) in the crystal's calculated static permittivity. Bader charges are from critic2, with the smooth valence density summed in the whole density's basins, so they can differ from all-electron ones. The warm-ups start from neutral atoms' density, which in a charged cell draws a harmless warning from VASP's mixer (BRMIX).", "definitions": "A positive shift is to a higher binding energy. It's that between two peaks of one sample, with one Fermi level, in the limit of few defects. A defect that moves the Fermi level also moves all the peaks together, which isn't counted. A charged defect's own potential is counted, with no screening by free carriers or by a nearby defect of the other sign. The initial-state part is from the Kohn–Sham core level in the ground state, and the screening part is the rest, which is negative where the electrons screen the hole better than at the reference. The final state is the one that an SCF with a closed shell reached, and there are no satellites, widths or intensities. Few atoms lie beside a dilute defect, so a shift doesn't show that its peak could be seen. A small v is a vacancy.", "lab_check": "This method missed its lab check, whose mark was a mean miss of 25%. On 36 shifts of a host's atom with one or two known bonds changed, r²SCAN's mean miss was 0.63 eV, or 56% of the measured shifts' mean size (59% in HSE06 and 52% in PBEsol). Of the 34 that were measured at 0.3 eV or more, it gave 33 the right sign and 1 almost no shift, but it gave the smaller shift of Si–H in silicon the wrong sign. All are lines of O, C, Si, Ge or As, so no metal's line was checked, and none was measured at a lone defect in a bulk crystal. They are of the same bond at a surface, at an interface or in a film, where its strain, screening and charge differ. Our shift was too large in 13 of the 14 where our defect was charged (mostly O–H), and too small in 15 of the 22 where it was neutral. On 6 shifts between two forms of a guest, mostly in heavily doped or implanted samples, r²SCAN's mean miss was 2.55 eV (89%), with every sign right. Most of that miss is from two shifts in SiO₂ between forms of opposite charge, which it made about 2.5 times too large.", "known_error": "In our tests in r²SCAN, a cell about twice as large moved 35 shifts at 16 charged defects by a mean 0.02 eV (1.5% of their mean size) and at most 0.08, and 12 shifts at 6 neutral ones by a mean 0.04 eV (6%) and at most 0.15, at a deep defect in silicon. A cutoff of 600 eV with harder PAW files for the light elements moved 20 shifts by a mean 0.01 eV (0.7%). Like atoms' core levels in the perfect cells differ by up to 0.04 eV, and mostly by under 0.01, so a shift of under 0.1 eV means little. Searching 61 defects again, with three times the random moves, found a lower state at 7 of their 183 stable charges (4%).", "notes": ["In our test on one pair of gas molecules, the frozen core of this PAW file for B made the B 1s shift 7% larger than all-electron ΔSCF's in PySCF."], "lines": [{"line": "C 1s", "atom": "C1", "which": "the defect's own C", "neighbours_in_r²SCAN": "1 O at 1.28 Å, 1 B at 1.59 Å and 1 Si at 1.98 Å", "Bader_charge_in_r²SCAN_e": -0.18, "against": "the line of C_Si(0) in the same crystal", "no_value": {"r²SCAN": "With the core hole, the far atoms feel about half of the usual charge or less, by a rough test of ours. So unless a filled defect level is only polarised, the valence band may have given the defect much of an electron, leaving a hole spread over the cell, whose energy this cell can't give."}}, {"line": "B 1s", "atom": "B2", "which": "the defect's own B", "neighbours_in_r²SCAN": "2 O at 1.33 to 1.34 Å and 1 C at 1.59 Å", "Bader_charge_in_r²SCAN_e": 2.27, "against": "the line of B_Si(-1) in the same crystal", "shift_eV": {"r²SCAN": 1.81, "HSE06": 1.93, "PBEsol": 1.7}, "agreement_between_methods": "The three methods agree on the sign. They span 0.23 eV, or 13% of their mean size.", "parts_in_r²SCAN_eV": {"initial_state": 2.18, "screening": -0.37}, "alignment_and_images_included_in_r²SCAN_eV": 1.47, "reference_sites_in_r²SCAN": [{"neighbours": "4 O at 1.47 to 1.48 Å", "Bader_charge_e": 2.43}]}, {"line": "O 1s", "atom": "O3", "which": "the O whose bonds the defect changes most, or one of several such, which is on or near a site of its own, 1.3 Å from the nearest part of the defect", "neighbours_in_r²SCAN": "1 C at 1.28 Å and 1 Si at 1.76 Å", "Bader_charge_in_r²SCAN_e": -1.3, "against": "the line of O in the perfect crystal", "note": "With the hole the lowest empty level lies only 0.14 eV in r²SCAN and 0.08 eV in PBEsol above the highest filled one, at this k-point, and the far atoms feel only part of the charge that they do of a hole in the perfect crystal (60% in PBEsol). So some charge may have fallen towards that hole, or another final state may lie close by, and this shift is less sure.", "shift_eV": {"r²SCAN": 3.17, "HSE06": 3.39, "PBEsol": 3.03}, "agreement_between_methods": "The three methods agree on the sign. They span 0.36 eV, or 11% of their mean size.", "parts_in_r²SCAN_eV": {"initial_state": 3.92, "screening": -0.75}, "alignment_and_images_included_in_r²SCAN_eV": 0.67, "reference_sites_in_r²SCAN": [{"neighbours": "2 Si at 1.61 to 1.62 Å", "Bader_charge_e": -1.62}]}], "structure_in_r²SCAN": {"shape": "One C lies between the sites, with 1 O at 1.28 Å, 1 B at 1.59 Å and 1 Si at 1.98 Å. One B lies 0.55 Å from a 4-fold site of Si, with 2 O at 1.33 to 1.34 Å and 1 C at 1.59 Å. A 2-fold site of O is empty, 1.25 Å from the C and 1.90 Å from the B. Those two atoms are 1.59 Å apart.", "largest_force_eV_per_Å": 0.03, "triplet_above_the_closed_shell_at_this_structure_and_k_point_eV": 1.94, "nearest_and_most_shifted_atoms": {"columns": "atom, x, y and z (Å from the defect's middle), Bader charge (e), and initial-state shift (eV; B 1s, C 1s, O 1s and Si 2p) from its own site in the perfect crystal, or for one of the defect's own atoms from its reference", "rows": ["C1 -0.037 -0.327 -0.634 -0.18 -2.30", "B2 0.309 -0.518 0.908 +2.27 +2.18", "O3 0.283 -1.338 -1.354 -1.30 +3.92", "O4 1.615 -0.417 1.161 -1.58 +1.45", "O5 -0.672 -0.911 1.728 -1.58 +1.64", "Si6 -1.040 1.141 -1.494 +3.13 +1.09", "O7 -1.677 2.099 -0.384 -1.61 +1.12", "O8 -0.085 1.951 -2.498 -1.61 +1.16", "O9 -2.183 0.301 -2.237 -1.60 +1.01", "Si10 2.725 -0.861 2.289 +3.23 +0.82", "Si11 -2.230 -0.763 2.215 +3.23 +0.98", "Si12 1.276 -2.775 -1.548 +3.21 +1.81", "O13 2.773 0.310 -2.112 -1.62 +0.79", "O14 -0.311 2.066 2.799 -1.62 +0.72", "Si15 -2.102 3.485 0.371 +3.24 +0.78", "O16 2.253 -2.253 2.931 -1.61 +0.68", "O17 2.026 -3.343 -0.248 -1.61 +1.36", "O18 2.302 -2.202 -2.626 -1.59 +1.15", "O19 0.246 -3.838 -2.138 -1.61 +1.15"]}, "references": {"B_Si(-1)": "One B lies on a 4-fold site of Si, with 4 O at 1.47 to 1.48 Å.", "C_Si(0)": "One C lies on a 4-fold site of Si, with 4 O at 1.39 to 1.40 Å."}, "primitive_cell_Å": ["4.9192 0.0000 0.0000", "-2.4596 4.2602 0.0000", "0.0000 0.0000 5.4160"], "supercell_matrix": [[-2, 1, 0], [-2, -3, 0], [2, 1, 2]], "nearest_image_Å": 13}, "run_times": ["r²SCAN relaxation in VASP, with core levels and a triplet's single point, 2 runs (144 atoms): 675 to 1,387 s each on 16 vCPUs (AMD EPYC).", "r²SCAN relaxation of the perfect cell in VASP, with core levels and Bader charges (144 atoms): 271 s on 16 vCPUs (Intel Xeon).", "r²SCAN relaxation in VASP, with core levels, a triplet's single point and Bader charges (144 atoms): 1,064 s on 16 vCPUs (AMD EPYC).", "r²SCAN single point in VASP, and its Bader charges in critic2, 4 runs (144 atoms): 184 to 202 s each on 16 vCPUs (AMD EPYC, Intel Xeon).", "r²SCAN single points without a core hole and with each, in VASP, from a semilocal warm-up, 4 runs (144 atoms): 248 to 1,467 s each on 16 vCPUs (AMD EPYC).", "HSE06 single point without a core hole, in VASP, from a semilocal warm-up, 3 runs (144 atoms): 608 to 835 s each on 16 vCPUs (AMD EPYC).", "HSE06 single point with a core hole, in VASP, from a semilocal warm-up, 4 runs (144 atoms): 683 to 1,044 s each on 16 vCPUs (AMD EPYC).", "PBEsol single points without a core hole and with each, in VASP, from a semilocal warm-up, 3 runs (144 atoms): 157 to 1,352 s each on 16 vCPUs (AMD EPYC, Intel Xeon).", "PBEsol single point without a core hole, in VASP, from a semilocal warm-up (144 atoms): 74 s on 16 vCPUs (Intel Xeon)."]}